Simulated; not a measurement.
{"formula": "C10H14O4Pd", "space_group": "P2_1/c", "property": "electric field gradients and quadrupole couplings", "method": {"name": "r²SCAN+rVV10", "program": "dft", "known_error": "In our tests on 74 crystals, 83 quadrupole couplings of various elements lay typically 10% from the measured ones, and within 25% four times in five, though small ones can be far off."}, "notes": ["The gradients are for atoms at rest. Vzz is the tensor's principal value of largest size. A coupling is the size of eQVzz/h, for the isotope's tabulated quadrupole moment Q (Stone, IAEA, INDC(NDS)-0833, 2021). A site's number counts its element's sites in the structure's order.", "Our tests had no ²H. Where water or a CH₃, NH₃ or NH₄ group turns, a measured coupling is an average, and can be far smaller.", "The remaining notes are on the crystal's structure and ground state.", "In a crystal of molecules, the gap in r²SCAN+rVV10 was typically 35 to 45% narrower than by G₀W₀ in our tests."], "structure": {"cell": {"a": 9.61, "b": 5.382, "c": 12.665, "beta": 129.17}, "sites": [["Pd", "2a", 0, 0, 0], ["H", "4e", 0.0552, 0.1592, 0.7152], ["H", "4e", 0.2903, 0.5043, 0.8759], ["H", "4e", 0.2629, 0.7411, 0.9581], ["H", "4e", 0.3749, 0.1934, 0.7574], ["H", "4e", 0.4101, 0.013, 0.5544], ["H", "4e", 0.3821, 0.0764, 0.8908], ["H", "4e", 0.4902, 0.5883, 0.3378], ["C", "4e", 0.0427, 0.5111, 0.1642], ["C", "4e", 0.1315, 0.101, 0.4328], ["C", "4e", 0.2014, 0.6125, 0.2], ["C", "4e", 0.2837, 0.542, 0.9576], ["C", "4e", 0.3738, 0.0226, 0.8038], ["O", "4e", 0.177, 0.2023, 0.0044], ["O", "4e", 0.2148, 0.6917, 0.6501]], "relaxed_in": "r²SCAN+rVV10", "starting_structure": "a measured one from the Crystallography Open Database"}, "values": {"sites": {"Pd": {"Vzz_1e21_V_per_m2": null}, "H1": {"Vzz_1e21_V_per_m2": 2.9, "asymmetry": 0.14, "isotope": "2H", "quadrupole_coupling_size_MHz": 0.201, "highest_NQR_line_MHz": 0.158}, "H2": {"Vzz_1e21_V_per_m2": 2.76, "asymmetry": 0.03, "isotope": "2H", "quadrupole_coupling_size_MHz": 0.191, "highest_NQR_line_MHz": 0.144}, "H3": {"Vzz_1e21_V_per_m2": 2.76, "asymmetry": 0.04, "isotope": "2H", "quadrupole_coupling_size_MHz": 0.191, "highest_NQR_line_MHz": 0.145}, "H4": {"Vzz_1e21_V_per_m2": 2.73, "asymmetry": 0.02, "isotope": "2H", "quadrupole_coupling_size_MHz": 0.188, "highest_NQR_line_MHz": 0.142}, "H5": {"Vzz_1e21_V_per_m2": 2.83, "asymmetry": 0.03, "isotope": "2H", "quadrupole_coupling_size_MHz": 0.195, "highest_NQR_line_MHz": 0.148}, "H6": {"Vzz_1e21_V_per_m2": 2.8, "asymmetry": 0.03, "isotope": "2H", "quadrupole_coupling_size_MHz": 0.194, "highest_NQR_line_MHz": 0.147}, "H7": {"Vzz_1e21_V_per_m2": 2.77, "asymmetry": 0.03, "isotope": "2H", "quadrupole_coupling_size_MHz": 0.191, "highest_NQR_line_MHz": 0.145}, "C1": {"Vzz_1e21_V_per_m2": 0.24, "asymmetry": 0.48}, "C2": {"Vzz_1e21_V_per_m2": 3.96, "asymmetry": 0.78}, "C3": {"Vzz_1e21_V_per_m2": 4.04, "asymmetry": 0.76}, "C4": {"Vzz_1e21_V_per_m2": 0.84, "asymmetry": 0.55}, "C5": {"Vzz_1e21_V_per_m2": 0.9, "asymmetry": 0.67}, "O1": {"Vzz_1e21_V_per_m2": 9.8, "asymmetry": 0.75, "Vzz_axis": "at 14° to its shortest bond (to C)", "isotope": "17O", "quadrupole_coupling_size_MHz": 6.07, "highest_NQR_line_MHz": 1.67}, "O2": {"Vzz_1e21_V_per_m2": 9.72, "asymmetry": 0.79, "Vzz_axis": "at 14° to its shortest bond (to C)", "isotope": "17O", "quadrupole_coupling_size_MHz": 6.02, "highest_NQR_line_MHz": 1.65}}}, "ground_state": {"method": "r²SCAN+rVV10", "program": "dft", "energy_above_hull_meV_per_atom": 179, "magnetic_order": "none"}, "notes_on_the_results": {"notes": ["In 10²¹ V/m², Vzz comes out as −14.0 (asymmetry 0.41) at Pd. That isn't given as a value, since it's what is left of large parts that cancel, on which our codes have disagreed.", "By Löwdin's projections, O1's p orbital along the axis of Vzz holds 1.43 electrons, and the two across it 1.67 each on average; O2's p orbital along the axis of Vzz holds 1.43 electrons, and the two across it 1.67 each on average. These counts move charge from anions to cations, so they compare only between sites with like neighbours, and to about 0.03 electron. In our tests such counts followed large changes of a gradient, but not always those of about 10%.", "The remaining notes are on the crystal's structure and ground state.", "Its volume ends 5% smaller and its cell's c ends 7% shorter than in the measured structure from which it began. The calculation leaves out thermal and zero-point expansion."]}, "run_times": {"this_property": ["r²SCAN+rVV10 single point with electric field gradients (58 atoms, 80 k-points): 16 s on 16 vCPUs (AMD EPYC).", "r²SCAN+rVV10 single point (58 atoms, 80 k-points): 17 s on 16 vCPUs (AMD EPYC).", "Together these used 8.8 vCPU-minutes."]}}